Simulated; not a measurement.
{"material": "amorphous SiO₂/largely crystalline HfO₂ with an oxide layer of 50% Al and 50% Tm", "family": "dipole layers between amorphous silica and largely crystalline hafnia", "design": {"dopant": "Tm", "codopant": "Al", "share": 50}, "added_cations_1e14_per_cm2": {"Al": 3.63, "Tm": 3.63}, "method": "Learned potentials made this structure. NEP89 quenched the two films, and PET-MAD relaxed them, and then, with every mass set to 25 u, melted the middle of the stack at 5000 K, held it at 3200 K for 4.5 ps, cooled it to 1400 K in 9 ps and then to 100 K, and relaxed it. r²SCAN in our DFT code at 500 eV (PAW, Γ point, dipole correction) then relaxed it for up to 12 steps, towards 0.12 eV/Å. Atoms tagged 0 stayed where the potentials put them, and those tagged 2 moved as one body. The undoped stacks' and crystalline oxides' values were calculated beforehand in our DFT code, with the same PAW files. A threshold shift is the vacuum step of a blank, which is the same stack with a layer of HfO₂, less this stack's. The learned potential is poor for open 4f shells, so it melted Lu in place of Tm, and only the DFT relaxation tells the two apart. There Tm is trivalent, with its 4f electrons held in the core, so their levels are left out of the gap.", "check_against_measurements": "This method missed its check: for six elements, differences between mean shifts were 0.32 V off, where 0.25 was allowed and predicting no change gives 0.44. That supports a large change's direction, and not its size. The other quantities are unchecked. Measured with Al alone, in other stacks: +40 mV for each 10¹⁴/cm² (Suarez-Segovia et al., IEEE Electron Device Letters), and +0.12 V for 0.56 nm of its oxide (Zheng et al., IEEE Transactions on Electron Devices, 2022). No measured shift was compared for Tm.", "limits": "There is no silicon channel, gate metal or fixed charge, and the layer was put at the interface by hand. The potentials have no explicit long-range electrostatics. PET-MAD's energies favour large dipoles more than r²SCAN's do, so it probably exaggerates differences between layers. The slab's free faces can set its gap. The melt's height is fixed by an assumed volume for each oxide, which the added thickness mostly repeats.", "note": "This is one small glass. Its step scatters from glass to glass by 0.6 to 1.2 V, depending on the layer, so only the mean of many is a prediction. A state's shares are as our DFT code divides it among the atoms, and another division would give other shares.", "caution": "Some of these results are doubtful; see the notes after them.", "zero_of_the_shifts": "The blank only adds HfO₂ to HfO₂, which should shift nothing, yet its vacuum step lies 0.26 ± 0.05 V from that of the stack with no layer, for an unknown cause. So the zero of these shifts is unsure by about that much, and those from the blank were mostly more negative than the measured ones. This layer's mean shift is negative from the blank and positive from the stack with no layer, so the calculation doesn't show which way it moves a threshold.", "threshold_shift_of_all_cells_V": {"mean": -0.088, "standard_error": 0.086, "cells": 127, "mean_from_the_stack_with_no_layer": 0.173}, "r2SCAN": {"vacuum_step_hafnia_less_silica_eV": -2.292, "slab_gap_eV": 3.801, "highest_filled_state_shares": {"Si": 0.03, "O": 0.95, "Hf": 0.0, "Tm": 0.01, "Al": 0.0}, "lowest_empty_state_shares": {"Si": 0.0, "O": 0.41, "Hf": 0.59, "Tm": 0.0, "Al": 0.0}, "threshold_shift_V": 0.209, "largest_force_left_eV_per_angstrom": 0.08, "dopants": {"Al": {"effective_coordination_number": 4.4, "oxygen_bond_angstrom": 1.804, "share_of_its_oxygens_on_Si": 0.27, "share_of_its_oxygens_on_Hf": 0.73}, "Tm": {"effective_coordination_number": 4.77, "oxygen_bond_angstrom": 2.193, "share_of_its_oxygens_on_Si": 0.65, "share_of_its_oxygens_on_Hf": 0.35}}, "Si_O_Si_bridges": 41, "oxygens_on_one_Si": 14, "O_O_bonds": 0}, "structure_from_the_learned_potentials": {"cell_angstrom": [10.5, 10.5, 29.0], "elements": "Si Si Si O O Si O Si O O O O O Si O Si O Si O O O Si O O Si O O O O O Si Si Si O Si Si O Si O O O O Si O Si O O O O O Si Si O O O Si Si O O O Si O O Si O O O O O O O O Hf O O O Hf O O O O O O O O O O O Hf Hf O O O O Hf O Hf Hf Hf Hf Hf O O O O Hf O Hf O Hf Hf O O O O Hf O O Hf O Hf Hf Hf O O Hf Hf O Hf Hf O O O O Hf O O O O O O O O O Tm Al O Tm O Tm O Al O Al O O O O O Tm O O Al O", "tags": "10000010011110101010001000001111110011000001101000111111111011110110100012221221221222211111122111212121121212221121112221122111221221211122122111111111111111111111", "positions_angstrom": [[7.328, 8.464, 13.707], [4.351, 6.326, 8.946], [2.448, 8.462, 8.097], [2.838, 4.144, 6.257], [7.627, 9.33, 5.399], [5.653, 1.527, 7.846], [5.124, 0.771, 9.12], [7.677, 0.293, 6.093], [6.146, 0.677, 6.527], [1.285, 6.902, 14.592], [7.907, 6.509, 10.11], [3.958, 6.059, 10.498], [3.393, 7.558, 16.094], [7.079, 5.138, 6.199], [7.325, 9.891, 10.752], [1.261, 4.443, 6.506], [2.038, 4.342, 10.56], [0.442, 7.311, 6.447], [4.722, 9.359, 10.775], [1.574, 8.473, 6.713], [0.241, 3.421, 5.705], [9.214, 2.897, 6.022], [8.124, 7.654, 12.544], [8.537, 1.519, 5.362], [8.112, 7.9, 6.029], [5.745, 7.101, 8.787], [7.882, 7.853, 7.65], [10.353, 6.924, 7.898], [10.053, 3.725, 10.552], [9.567, 10.436, 12.11], [0.051, 7.594, 9.4], [8.956, 10.119, 10.679], [7.683, 6.324, 11.721], [0.246, 6.185, 10.193], [7.291, 6.694, 8.639], [4.309, 4.074, 6.935], [5.531, 1.097, 11.869], [5.973, 10.04, 11.595], [3.362, 9.729, 8.445], [4.557, 2.524, 7.247], [8.149, 4.062, 5.637], [8.451, 0.153, 7.511], [8.473, 1.536, 8.38], [9.546, 8.731, 9.974], [3.967, 10.401, 9.782], [7.405, 5.312, 7.791], [1.468, 8.385, 9.377], [3.285, 7.091, 8.011], [7.002, 2.208, 8.449], [9.685, 7.836, 5.595], [4.06, 1.805, 11.837], [9.668, 3.903, 12.152], [8.699, 5.191, 12.251], [8.409, 9.275, 14.535], [8.504, 3.456, 15.499], [7.622, 3.072, 14.22], [3.369, 4.791, 11.348], [9.105, 0.983, 9.765], [3.675, 1.052, 15.951], [4.376, 4.826, 8.37], [2.196, 8.148, 15.157], [6.125, 9.324, 13.032], [6.171, 6.027, 12.148], [0.673, 4.653, 9.755], [0.984, 4.418, 8.126], [3.148, 0.938, 10.766], [3.528, 1.684, 13.411], [9.368, 2.627, 7.62], [8.659, 2.775, 12.94], [7.318, 6.586, 5.464], [1.026, 5.926, 5.869], [5.529, 4.662, 6.009], [1.337, 10.019, 19.52], [3.811, 6.366, 21.815], [6.298, 1.12, 23.574], [3.811, 9.865, 21.817], [6.328, 2.988, 19.361], [6.34, 6.366, 21.617], [1.093, 6.362, 21.638], [5.132, 4.554, 19.909], [6.297, 4.617, 23.572], [3.499, 1.112, 23.635], [5.424, 1.174, 19.765], [8.738, 8.114, 23.638], [1.053, 4.612, 23.594], [6.298, 8.122, 23.567], [9.068, 2.859, 21.823], [7.702, 2.476, 18.018], [6.123, 9.616, 19.351], [4.006, 7.817, 17.992], [5.04, 7.91, 19.955], [0.42, 4.662, 20.024], [0.954, 8.708, 16.12], [6.34, 9.873, 21.613], [2.35, 6.363, 23.218], [7.664, 4.76, 18.973], [1.127, 6.553, 19.506], [8.933, 4.305, 17.189], [10.185, 1.111, 22.118], [9.183, 1.174, 18.165], [7.591, 9.864, 23.202], [5.318, 6.085, 17.768], [1.095, 9.864, 21.637], [0.093, 5.02, 16.023], [2.535, 1.162, 19.873], [2.35, 2.862, 23.217], [7.658, 7.87, 19.588], [10.182, 4.611, 22.12], [10.324, 9.823, 18.188], [7.591, 6.364, 23.204], [2.35, 9.863, 23.218], [9.067, 9.862, 21.821], [4.294, 9.88, 18.322], [8.71, 8.329, 17.019], [6.342, 2.862, 21.615], [1.138, 2.829, 19.53], [3.292, 5.285, 12.916], [7.945, 10.282, 18.962], [7.59, 2.86, 23.204], [3.498, 8.113, 23.634], [4.929, 4.616, 22.098], [3.931, 4.59, 17.568], [6.486, 6.284, 19.5], [1.095, 2.857, 21.636], [3.813, 2.864, 21.819], [10.098, 6.989, 16.167], [3.626, 1.253, 18.069], [0.973, 0.657, 14.816], [4.928, 8.117, 22.096], [4.93, 1.115, 22.098], [5.109, 2.846, 17.587], [1.054, 8.114, 23.595], [8.737, 4.61, 23.636], [1.775, 0.52, 17.63], [10.184, 8.113, 22.12], [10.334, 6.535, 18.046], [6.516, 7.468, 14.791], [2.326, 8.308, 19.17], [1.054, 1.115, 23.595], [8.74, 1.11, 23.636], [10.375, 1.183, 19.972], [9.068, 6.363, 21.826], [3.497, 4.615, 23.633], [2.647, 3.202, 18.271], [9.312, 0.622, 14.054], [9.03, 8.678, 18.766], [10.271, 2.961, 18.04], [5.021, 2.421, 15.112], [4.211, 3.368, 11.447], [5.202, 5.817, 13.911], [8.156, 6.055, 16.378], [0.569, 10.428, 16.457], [2.764, 5.995, 18.411], [2.689, 0.5, 14.523], [10.355, 8.204, 20.04], [6.966, 1.618, 14.53], [0.475, 3.966, 13.063], [9.488, 0.745, 16.299], [2.817, 9.277, 14.22], [1.661, 4.818, 14.485], [3.734, 4.387, 15.579], [6.048, 8.436, 17.539], [7.191, 7.597, 16.482], [6.295, 4.038, 14.17]]}, "structure_after_r2SCAN": {"cell_angstrom": [10.5, 10.5, 29.0], "elements": "Si Si Si O O Si O Si O O O O O Si O Si O Si O O O Si O O Si O O O O O Si Si Si O Si Si O Si O O O O Si O Si O O O O O Si Si O O O Si Si O O O Si O O Si O O O O O O O O Hf O O O Hf O O O O O O O O O O O Hf Hf O O O O Hf O Hf Hf Hf Hf Hf O O O O Hf O Hf O Hf Hf O O O O Hf O O Hf O Hf Hf Hf O O Hf Hf O Hf Hf O O O O Hf O O O O O O O O O Tm Al O Tm O Tm O Al O Al O O O O O Tm O O Al O", "tags": "10000010011110101010001000001111110011000001101000111111111011110110100012221221221222211111122111212121121212221121112221122111221221211122122111111111111111111111", "positions_angstrom": [[7.425, 8.421, 13.566], [4.351, 6.326, 8.946], [2.448, 8.462, 8.097], [2.838, 4.144, 6.257], [7.627, 9.33, 5.399], [5.653, 1.527, 7.846], [5.156, 0.741, 9.109], [7.677, 0.293, 6.093], [6.146, 0.677, 6.527], [1.48, 6.733, 14.363], [7.97, 6.439, 10.062], [3.963, 6.079, 10.491], [3.653, 7.39, 15.745], [7.079, 5.138, 6.199], [7.364, 9.866, 10.665], [1.261, 4.443, 6.506], [2.084, 4.301, 10.519], [0.442, 7.311, 6.447], [4.758, 9.332, 10.749], [1.574, 8.473, 6.713], [0.241, 3.421, 5.705], [9.214, 2.897, 6.022], [8.191, 7.619, 12.396], [8.537, 1.519, 5.362], [8.112, 7.9, 6.029], [5.745, 7.101, 8.787], [7.882, 7.853, 7.65], [10.353, 6.924, 7.898], [10.077, 3.702, 10.437], [9.664, 10.327, 12.006], [0.078, 7.57, 9.392], [8.993, 10.084, 10.592], [7.749, 6.245, 11.661], [0.31, 6.175, 10.198], [7.291, 6.694, 8.639], [4.309, 4.074, 6.935], [5.6, 1.081, 11.796], [6.031, 10.017, 11.526], [3.362, 9.729, 8.445], [4.557, 2.524, 7.247], [8.149, 4.062, 5.637], [8.451, 0.153, 7.511], [8.473, 1.536, 8.38], [9.542, 8.702, 9.88], [3.997, 10.371, 9.762], [7.405, 5.312, 7.791], [1.485, 8.374, 9.383], [3.285, 7.091, 8.011], [7.002, 2.208, 8.449], [9.685, 7.836, 5.595], [4.138, 1.8, 11.72], [9.724, 3.838, 12.03], [8.796, 5.148, 12.231], [8.503, 9.221, 14.405], [8.731, 3.304, 15.254], [7.75, 2.981, 14.029], [3.441, 4.744, 11.256], [9.138, 0.986, 9.745], [3.86, 0.853, 15.724], [4.376, 4.826, 8.37], [2.404, 7.996, 14.868], [6.205, 9.305, 12.961], [6.245, 5.928, 12.087], [0.717, 4.651, 9.728], [0.984, 4.418, 8.126], [3.178, 0.916, 10.724], [3.6, 1.69, 13.284], [9.368, 2.627, 7.62], [8.712, 2.682, 12.709], [7.318, 6.586, 5.464], [1.026, 5.926, 5.869], [5.529, 4.662, 6.009], [1.584, 9.849, 19.242], [4.061, 6.197, 21.52], [6.548, 0.951, 23.279], [4.061, 9.697, 21.522], [6.56, 2.814, 19.074], [6.591, 6.198, 21.322], [1.344, 6.193, 21.344], [5.352, 4.397, 19.595], [6.547, 4.448, 23.277], [3.749, 0.943, 23.34], [5.663, 1.008, 19.507], [8.988, 7.945, 23.343], [1.303, 4.444, 23.3], [6.548, 7.954, 23.272], [9.318, 2.69, 21.528], [7.939, 2.316, 17.77], [6.354, 9.459, 19.065], [4.247, 7.679, 17.675], [5.276, 7.74, 19.658], [0.666, 4.497, 19.731], [1.213, 8.561, 15.886], [6.59, 9.704, 21.318], [2.6, 6.194, 22.923], [7.897, 4.59, 18.728], [1.381, 6.396, 19.212], [9.167, 4.163, 16.942], [10.435, 0.942, 21.823], [9.405, 1.013, 17.937], [7.841, 9.695, 22.907], [5.578, 5.962, 17.462], [1.345, 9.695, 21.342], [0.289, 4.874, 15.807], [2.783, 0.982, 19.62], [2.6, 2.693, 22.923], [7.906, 7.696, 19.311], [10.432, 4.442, 21.825], [10.567, 9.657, 17.927], [7.841, 6.195, 22.91], [2.6, 9.694, 22.924], [9.317, 9.693, 21.526], [4.509, 9.724, 18.056], [8.965, 8.176, 16.773], [6.592, 2.693, 21.32], [1.37, 2.658, 19.236], [3.397, 5.169, 12.832], [8.187, 10.105, 18.723], [7.84, 2.691, 22.909], [3.748, 7.944, 23.339], [5.179, 4.447, 21.804], [4.202, 4.439, 17.376], [6.729, 6.126, 19.215], [1.345, 2.688, 21.341], [4.063, 2.696, 21.524], [10.319, 6.849, 15.899], [3.848, 1.092, 17.811], [1.151, 0.528, 14.606], [5.178, 7.948, 21.801], [5.18, 0.947, 21.803], [5.355, 2.665, 17.314], [1.304, 7.946, 23.3], [8.987, 4.441, 23.341], [1.957, 0.434, 17.399], [10.434, 7.945, 21.825], [10.595, 6.402, 17.775], [6.67, 7.369, 14.62], [2.565, 8.152, 18.855], [1.304, 0.946, 23.3], [8.99, 0.941, 23.342], [10.611, 1.013, 19.706], [9.318, 6.194, 21.531], [3.747, 4.446, 23.338], [2.912, 3.055, 18.051], [9.41, 0.58, 13.909], [9.276, 8.52, 18.506], [10.5, 2.799, 17.77], [5.182, 2.283, 14.919], [4.317, 3.342, 11.281], [5.286, 5.739, 13.875], [8.369, 5.916, 16.149], [0.778, 10.273, 16.221], [3.02, 5.86, 18.128], [2.849, 0.37, 14.295], [10.603, 8.04, 19.764], [7.133, 1.515, 14.352], [0.544, 3.828, 12.925], [9.689, 0.581, 16.092], [2.984, 9.154, 13.934], [1.835, 4.602, 14.306], [3.949, 4.233, 15.403], [6.282, 8.323, 17.275], [7.437, 7.484, 16.236], [6.439, 3.947, 14.051]]}, "notes_on_the_results": {"known_limit": "Where our DFT code holds a lanthanide's 4f shell in the core, it uses pslibrary's PAW files with an added f projector. That projector was set by agreement with VASP, so a repeat in VASP isn't wholly independent. "}, "run_times": ["melt and quench of 2 cells with the learned potential PET-MAD, 64 runs (164 atoms): 3,037 to 5,929 s each on 4 vCPUs (AMD EPYC, Intel Xeon).", "r²SCAN relaxation in our DFT code, 127 runs (164 atoms): 94 to 840 s each on 16 vCPUs (AMD EPYC, Intel Xeon).", "HSE06 single point in our DFT code, 4 runs (164 atoms): 530 to 1,198 s each on 16 vCPUs (AMD EPYC, Intel Xeon)."]}